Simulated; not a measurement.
{"series": "Decomposition of Ta(L)5 in the gas", "what_changes": "the ligand L", "about": "These values are gathered from the members' own records, and the series may have further members that aren't given here. A pair of members is compared in the methods that have both. The methods disagree on it if two put it in opposite orders, each by more than any stated margin, and it's otherwise too close to tell if one is within that margin. Signs are counted likewise. A percentage is null where the mean size is within the margin. Agreement between methods doesn't show that they're right.", "quantities": [{"quantity": "log10 of the forward rate per second of the first step of decomposition, or of a ceiling on it, at 300 °C", "methods_and_checks": ["Single points in Gaussian bases in the DFT code, on PBE0-D3(BJ) structures, for the single steps that a search with the learned potential OrbMol-v2 found likeliest. Saddles have transition-state theory's rates, and bonds that break without one a ceiling, from rejoining at every collision. The rates are for 10 Pa of the vapour in 100 Pa of N2, and are forward ones alone, so less is lost where the products rejoin. Surfaces, chains and routes of several steps aren't counted, and can be far faster. Against 5 measured rates of silanes' and aluminium alkyls' eliminations at high pressure, the rates were off by a mean factor of 18.1 in ωB97M-V, 19.8 in PBE0-D3(BJ) and 86.0 in r²SCAN-D4. As free-energy barriers, in ωB97M-V, 8 differences between them of over 0.2 eV (0.68 on average) were 29% off, and 100% had the right sign. So ωB97M-V missed our pass mark (tenfold, with differences under 50% off and 85% right in sign). No transition metal's rate was checked, nor the slowing at low pressure."], "members": [{"member": "Ta(CH3O)5", "note": "In ωB97M-V at 300 °C the fastest is Ta(CH3O)5 → Ta(CH3O)3(HCHO) + CH3OH, which has the rate of its saddle. Each channel is weighted by the share of the formula units that are in its reactant. Its own record has doubts.", "ωB97M-V": -5.4, "PBE0-D3(BJ)": -4.4, "r²SCAN-D4": -4.2, "ωB97M(2)": -5.1, "CCSD(T)": -5.3}, {"member": "Ta(N(CH3)2)5", "note": "In ωB97M-V at 300 °C the fastest is Ta(N(CH3)2)5 → Ta(CH3NCH2)(N(CH3)2)3 + HN(CH3)2, which has the rate of its saddle. It's for single molecules, with no oligomer counted.", "ωB97M-V": 0.7, "PBE0-D3(BJ)": 2.2, "r²SCAN-D4": 1.9, "ωB97M(2)": 0.7}, {"member": "TaBr5", "note": "In ωB97M-V at 300 °C the fastest is TaBr5 → TaBr4 + Br, which has only a ceiling. Each channel is weighted by the share of the formula units that are in its reactant.", "ωB97M-V": -5.7, "PBE0-D3(BJ)": -7.9, "r²SCAN-D4": -8.8, "ωB97M(2)": -8.0, "CCSD(T)": -7.7}, {"member": "TaCl5", "note": "In ωB97M-V at 300 °C the fastest is TaCl5 → TaCl4 + Cl, which has only a ceiling. Each channel is weighted by the share of the formula units that are in its reactant.", "ωB97M-V": -13.6, "PBE0-D3(BJ)": -14.6, "r²SCAN-D4": -15.7, "ωB97M(2)": -14.5, "CCSD(T)": -14.1}, {"member": "TaF5", "note": "In ωB97M-V at 300 °C the fastest is TaF5 → TaF4 + F, which has only a ceiling. Each channel is weighted by the share of the formula units that are in its reactant. Its own record has doubts.", "ωB97M-V": -34.5, "PBE0-D3(BJ)": -33.7, "r²SCAN-D4": -35.5, "ωB97M(2)": -34.7, "CCSD(T)": -35.4}, {"member": "TaI5", "note": "In ωB97M-V at 300 °C the fastest is TaI5 → TaI4 + I, which has only a ceiling. Each channel is weighted by the share of the formula units that are in its reactant. Its own record has doubts.", "ωB97M-V": 1.7, "PBE0-D3(BJ)": -0.6, "r²SCAN-D4": -0.6, "ωB97M(2)": -0.7, "CCSD(T)": -0.3}], "agreement": {"margin": 0.5, "all methods": {"on_each_member's_sign": {"agree": 5, "disagree": 1}, "on_each_pair's_order": {"agree": 13, "disagree": 1, "too_close_to_tell": 1}}, "PBE0-D3(BJ) against ωB97M-V": {"on_each_member's_sign": {"agree": 5, "disagree": 1}, "on_each_pair's_order": {"agree": 13, "disagree": 1, "too_close_to_tell": 1}, "mean_difference": -0.367, "mean_absolute_difference_as_percent_of_the_mean_size": 14.3, "mean_absolute_difference_in_changes_between_members_as_percent_of_their_mean_size": 13.6}, "r²SCAN-D4 against ωB97M-V": {"on_each_member's_sign": {"agree": 5, "disagree": 1}, "on_each_pair's_order": {"agree": 13, "disagree": 1, "too_close_to_tell": 1}, "mean_difference": -1.02, "mean_absolute_difference_as_percent_of_the_mean_size": 17.7, "mean_absolute_difference_in_changes_between_members_as_percent_of_their_mean_size": 14.8}, "ωB97M(2) against ωB97M-V": {"on_each_member's_sign": {"agree": 5, "disagree": 1}, "on_each_pair's_order": {"agree": 13, "disagree": 1, "too_close_to_tell": 1}, "mean_difference": -0.917, "mean_absolute_difference_as_percent_of_the_mean_size": 9.9, "mean_absolute_difference_in_changes_between_members_as_percent_of_their_mean_size": 9.4}, "CCSD(T) against ωB97M-V": {"on_each_member's_sign": {"agree": 4, "disagree": 0, "too_close_to_tell": 1}, "on_each_pair's_order": {"agree": 9, "disagree": 0, "too_close_to_tell": 1}, "mean_difference": -1.06, "mean_absolute_difference_as_percent_of_the_mean_size": 9.0, "mean_absolute_difference_in_changes_between_members_as_percent_of_their_mean_size": 7.1}}}]}